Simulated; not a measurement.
{"formula": "HfCoIr", "space_group": "Imma", "property": "electric field gradients and quadrupole couplings", "method": {"name": "r²SCAN", "program": "dft", "known_error": "These runs use the DFT code's usual PAW data, as the ground state did."}, "notes": ["The gradients are for atoms at rest. Vzz is the tensor's principal value of largest size. A coupling is the size of eQVzz/h, for the isotope's tabulated quadrupole moment Q (Stone, IAEA, INDC(NDS)-0833, 2021).", "Spin–orbit coupling is left out, which can move the gradients at and beside Hf and Ir. In our tests it moved some heavy elements' by next to nothing, and Bi's in Bi₂Se₃ by over half.", "The gradients are those of the magnetic state, whose order, uneven filling of the orbitals or slight distortion can give a site a gradient or an asymmetry that the structure's symmetry forbids. Where it makes a site's atoms differ, the largest is given. An NQR line leaves out the hyperfine field of that order, which would split it.", "The remaining notes are on the crystal's structure and ground state.", "r²SCAN puts the magnetic metals Cr, Fe and Co too low in energy beside many of their compounds, so one that has been made can seem unstable, most of all where that element is among its competing phases.", "r²SCAN can give a metal moments that are too large, or that the real one lacks, and can choose the wrong order."], "caution": "Some of these results are doubtful; see the notes after them.", "structure": {"cell": {"a": 4.863, "b": 5.328, "c": 7.065}, "sites": [["Hf", "4e", 0, 0.25, 0.6181], ["Co", "4c", 0.25, 0.25, 0.25], ["Ir", "4a", 0, 0, 0]], "relaxed_in": "r²SCAN", "starting_structure": "a calculated one from the Alexandria database"}, "values": {"sites": {"Hf": {"Vzz_1e21_V_per_m2": -2.36, "asymmetry": 0.35, "isotope": "177Hf", "quadrupole_coupling_size_MHz": 192, "highest_NQR_line_MHz": 40.6}, "Co": {"Vzz_1e21_V_per_m2": -6.16, "asymmetry": 0.13, "isotope": "59Co", "quadrupole_coupling_size_MHz": 62.6, "highest_NQR_line_MHz": 13.4}, "Ir": {"Vzz_1e21_V_per_m2": -22.7, "asymmetry": 0.11, "Vzz_axis": "at 45° to its shortest bond (to Co)", "isotope": "191Ir", "quadrupole_coupling_size_MHz": 448, "highest_NQR_line_MHz": 225}}}, "ground_state": {"method": "r²SCAN", "program": "dft", "energy_above_hull_meV_per_atom": 89, "magnetic_order": "ferromagnetic"}, "notes_on_the_results": {"notes": ["Among the atoms of Ir, Vzz lies along 2 different directions.", "By Löwdin's projections in the DFT code, Ir's d orbitals hold 7.97 electrons, and dxy + dx²−y² − (dxz + dyz)/2 − dz² is +0.06, with z along the axis of Vzz. These counts move charge from anions to cations, so they compare only between sites with like neighbours, and to about 0.03 electron. A positive imbalance makes Vzz more positive, but uneven p orbitals, which aren't counted, often outweigh it.", "The gradient at Ir is less sure than the known error says.", "At Hf and Co, a coarser mesh of k-points may change the gradient by up to a quarter, or by 0.04 × 10²¹ V/m² where it is small."]}, "run_times": {"this_property": ["r²SCAN single point with electric field gradients (6 atoms, 4,320 k-points, spin-polarised): 87 s on 16 vCPUs (Intel Xeon).", "r²SCAN single point with electric field gradients on a coarser k-mesh as a check (6 atoms, 2,025 k-points, spin-polarised): 81 s on 16 vCPUs (Intel Xeon).", "r²SCAN single point (6 atoms, 1,024 k-points, spin-polarised): 3.1 min on 4 vCPUs (Intel Xeon).", "Together these used 57 vCPU-minutes."]}}